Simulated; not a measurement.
{"formula": "Sr2Fe(PO4)3", "space_group": "C2/c", "property": "refractive index and optical absorption", "method": {"name": "r²SCAN+U by independent particles, moved to HSE06's gap, without excitons, local fields, phonons or spin–orbit coupling", "program": "dft", "known_error": "We have no test on magnets, and in our tests on 54 other crystals with direct gaps over 1.2 eV, it missed the refractive index measured below the gap by 3% on average."}, "notes": ["The onsets share the error of HSE06's gap. In our tests on 44 magnetic insulators of 3d metals, HSE06 missed the measured gap, mostly an edge of absorption, by 0.7 eV on average, and was usually too wide.", "The remaining notes are on the crystal's structure and ground state.", "In our tests on oxides, the gap in r²SCAN with a U missed measured ones by 0.5 eV on average, and was about as often too wide as too narrow.", "r²SCAN+U can choose the wrong magnetic order, or give one to a crystal that really has none."], "caution": "Some of these results are doubtful; see the notes after them.", "structure": {"cell": {"a": 11.135, "b": 11.469, "c": 8.884, "beta": 125.44}, "sites": [["Sr", "8f", 0.2028, 0.0391, 0.2959], ["Fe", "4c", 0.25, 0.25, 0], ["P", "4e", 0, 0.5198, 0.25], ["P", "8f", 0.0578, 0.1944, 0.5459], ["O", "8f", 0.0664, 0.4439, 0.172], ["O", "8f", 0.0887, 0.0887, 0.4681], ["O", "8f", 0.1111, 0.198, 0.0545], ["O", "8f", 0.1136, 0.3095, 0.5191], ["O", "8f", 0.136, 0.4078, 0.8938], ["O", "8f", 0.1328, 0.173, 0.7546]], "relaxed_in": "r²SCAN+U (U = 2.5 eV on Fe)", "starting_structure": "a calculated one from the Materials Project"}, "values": {"refractive_index_at_long_wavelengths": 2.03, "electronic_permittivity": 4.16, "refractive_index_at_589_nm": 2.88, "refractive_index_at_589_nm_by_polarisation": {"at 4° from a": 1.94, "nearly perpendicular to the ab plane": 2.9, "along b": 3.81}, "birefringence_at_long_wavelengths": 0.476, "birefringence_at_589_nm": 1.877, "abbe_number": null, "onset_of_direct_absorption_at_1_per_μm_eV": 2.0, "onset_above_band_gap_eV": 0.02, "onset_of_direct_absorption_at_10_per_μm_eV": 2.07, "direct_absorption_at_589_nm_per_μm": 12, "efficiency_of_an_ideal_solar_cell_0.5_μm_thick_by_direct_absorption_percent": 22.6}, "ground_state": {"method": "r²SCAN+U", "program": "dft", "energy_above_hull_meV_per_atom": 133, "magnetic_order": "antiferromagnetic"}, "notes_on_the_results": {"notes": ["Every transition is moved up by 1.02 eV, which makes the least direct gap 2.00 eV, as in HSE06. That is also its band gap, to within 0.02 eV.", "The transition across r²SCAN+U's least direct gap is weak: its Kane energy 2|p|²/m is 0.09 eV, as a mean over polarisations. That is summed over the 2 transitions within about 0.03 eV of the lowest. No transition at that point up to 3.0 eV higher has a mean Kane energy of 1 eV. But absorption is strong just above that gap, so the transition across the least direct gap doesn't describe the edge.", "Some polarisation reaches 1 per μm at 2.00 eV, and at 2.12 eV all of them do, a spread of 0.12 eV. The first polarisation lies along b and the last along a, 90° apart.", "Up to 9 eV, the mean ε₂, smoothed by 0.1 eV, has 5 peaks, of which the lowest in energy and the most prominent are 8.0 at 2.3 eV, 1.7 at 4.1 eV, 1.1 at 5.3 eV and 0.76 at 6.5 eV.", "Light of 589 nm lies above the direct gap, so the index there is the real part of a complex one, which we haven't tested and which can change fast with the wavelength. The mean index doesn't rise from 656 nm to 486, where it is 2.54 and 1.50, so it has no Abbe number.", "The mean indices, the absorption, its onsets and the efficiency are from n and k averaged over the three principal polarisations, whose permittivities are the eigenvalues of the complex tensor. The electronic permittivity is the mean of those eigenvalues in the static limit, and so needn't be the mean index squared. At 589 nm the three polarisations have indices of 1.94, 2.90 and 3.81, and coefficients 4πk/λ of 0.81, 15 and 21 per μm. The onsets that are given for single polarisations are for linear ones, which needn't be these. Where the polarisations differ much, a real film or powder can be far from their mean, depending on its grains' size and orientation.", "Sunlight (AM1.5G) offers 15.0 mA/cm² above the band gap of 1.98 eV, of which a film 500 nm thick on a mirror, with no reflection at its front, absorbs 14.6. With only the radiative loss of a perfect absorber with that gap, a film's efficiency would be 22.6%. That is as uncertain as the absorption near the edge.", "The shift exceeds the gap that it corrects, so the strength of the absorption near the edge is uncertain. Where that absorption is strong, the index is uncertain too, even at long wavelengths. In a magnet one shift for all transitions is crude, and those within an ion's own shell, which colour many such crystals, are missing."]}, "run_times": {"this_property": ["HSE06 single point with band energies (72 atoms, 6 k-points, bands at 9 k-points, spin-polarised): 1.8 min on 32 vCPUs (AMD EPYC).", "r²SCAN+U single point with independent-particle optics (72 atoms, 40 k-points, 509 bands, k·p interpolation between the k-points, spin-polarised): 5.7 min on 16 vCPUs (AMD EPYC).", "r²SCAN+U single point with independent-particle optics (72 atoms, 40 k-points, 1 k-point for the optics, 150 empty bands, spin-polarised): 2.4 min on 16 vCPUs (AMD EPYC).", "Together these used 3.1 vCPU-hours."]}}